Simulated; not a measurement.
{"material": "amorphous SiO₂/largely crystalline HfO₂ with an oxide layer of 75% La and 25% Rb", "family": "dipole layers between amorphous silica and largely crystalline hafnia", "design": {"dopant": "Rb", "codopant": "La", "share": 75}, "added_cations_1e14_per_cm2": {"La": 5.44, "Rb": 1.81}, "method": "Learned potentials made this structure. NEP89 quenched the two films, and PET-MAD relaxed them, and then, with every mass set to 25 u, melted the middle of the stack at 5000 K, held it at 3200 K for 4.5 ps, cooled it to 1400 K in 9 ps and then to 100 K, and relaxed it. r²SCAN at 500 eV (PAW, Γ point, dipole correction) then relaxed it for up to 12 steps, towards 0.12 eV/Å. Atoms tagged 0 stayed where the potentials put them, and those tagged 2 moved as one body. The undoped stacks' and crystalline oxides' values were calculated beforehand in the DFT code, with the same PAW files. A threshold shift is the vacuum step of a blank, which is the same stack with a layer of HfO₂, less this stack's.", "check_against_measurements": "This method missed its check: for six elements, differences between mean shifts were 0.32 V off, where 0.25 was allowed and predicting no change gives 0.44. That supports a large change's direction, and not its size. The other quantities are unchecked. No measured shift was compared for Rb.", "limits": "There is no silicon channel, gate metal or fixed charge, and the layer was put at the interface by hand. The potentials have no explicit long-range electrostatics. PET-MAD's energies favour large dipoles more than r²SCAN's do, so it probably exaggerates differences between layers. The slab's free faces can set its gap. The melt's height is fixed by an assumed volume for each oxide, which the added thickness mostly repeats.", "note": "This is one small glass. Its step scatters from glass to glass by 0.6 to 1.2 V, depending on the layer, so only the mean of many is a prediction. A state's shares are as the DFT code divides it among the atoms, and another division would give other shares.", "zero_of_the_shifts": "The blank only adds HfO₂ to HfO₂, which should shift nothing, yet its vacuum step lies 0.26 ± 0.05 V from that of the stack with no layer, for an unknown cause. So the zero of these shifts is unsure by about that much, and those from the blank were mostly more negative than the measured ones.", "threshold_shift_of_all_cells_V": {"mean": -1.153, "standard_error": 0.085, "cells": 126, "mean_from_the_stack_with_no_layer": -0.885}, "r2SCAN": {"vacuum_step_hafnia_less_silica_eV": -1.278, "slab_gap_eV": 4.061, "highest_filled_state_shares": {"O": 0.96, "Si": 0.0, "Hf": 0.04, "La": 0.0, "Rb": 0.0}, "lowest_empty_state_shares": {"O": 0.4, "Si": 0.01, "Hf": 0.53, "La": 0.06, "Rb": 0.0}, "threshold_shift_V": 0.271, "largest_force_left_eV_per_angstrom": 0.058, "dopants": {"La": {"effective_coordination_number": 5.83, "oxygen_bond_angstrom": 2.448, "share_of_its_oxygens_on_Si": 0.4, "share_of_its_oxygens_on_Hf": 0.67}, "Rb": {"effective_coordination_number": 7.24, "oxygen_bond_angstrom": 3.073, "share_of_its_oxygens_on_Si": 0.44, "share_of_its_oxygens_on_Hf": 0.62}}, "Si_O_Si_bridges": 42, "oxygens_on_one_Si": 12, "O_O_bonds": 0}, "structure_from_the_learned_potentials": {"cell_angstrom": [10.5, 10.5, 29.0], "elements": "O Si O Si O O O O O O Si O Si O O O O Si O Si O O O Si O O Si O O O O Si Si Si O O Si O Si O O O O O O O Si Si Si O Si O Si Si O Si O O O O Si O Si Si O O O O O O Si O O Hf O O Hf Hf Hf Hf O Hf O O Hf O Hf Hf Hf Hf O Hf O O O Hf O O Hf Hf O O O O O O O O O O O Hf Hf O O O O O Hf O Hf Hf O Hf Hf O O O Hf O O O O O O O Hf O O O O O O O La O La O O La O O O O Rb O Rb La La O La O", "tags": "011100111010010010100100011001100000111000110001110100000111101111111011211212222112122221111221122112222122121211212221211211122221121111121211111111111111111111", "positions_angstrom": [[3.092, 1.121, 7.373], [0.101, 6.139, 16.138], [5.264, 5.963, 9.679], [6.718, 9.35, 10.864], [2.183, 6.984, 5.582], [3.866, 6.94, 7.622], [1.634, 2.188, 9.378], [0.051, 8.009, 9.937], [3.812, 1.743, 10.727], [9.058, 6.115, 8.291], [1.007, 9.269, 10.449], [5.565, 9.463, 7.215], [1.804, 0.98, 8.338], [0.382, 5.366, 10.024], [3.583, 2.873, 5.559], [0.832, 9.074, 6.22], [8.598, 1.34, 9.934], [8.568, 6.41, 6.781], [1.817, 10.063, 9.245], [7.041, 9.083, 7.776], [3.903, 4.361, 7.856], [1.398, 6.194, 15.189], [1.005, 6.893, 7.893], [4.42, 4.039, 6.342], [9.868, 6.897, 5.891], [6.095, 7.987, 11.451], [5.408, 1.691, 10.714], [9.535, 0.22, 5.212], [8.294, 2.97, 7.842], [9.295, 1.58, 12.559], [1.836, 8.96, 11.818], [8.001, 0.454, 5.745], [0.483, 0.132, 5.947], [3.167, 1.306, 5.768], [6.786, 10.088, 5.007], [8.024, 4.979, 6.158], [1.865, 5.436, 10.787], [6.381, 5.45, 11.944], [7.053, 3.975, 11.893], [7.524, 7.674, 7.022], [7.779, 2.079, 5.566], [0.487, 0.898, 7.394], [7.11, 8.995, 9.353], [7.916, 4.052, 13.239], [7.997, 10.326, 7.274], [5.934, 3.531, 6.548], [3.774, 6.914, 5.978], [7.783, 2.606, 9.353], [2.401, 2.548, 10.76], [1.494, 2.345, 12.06], [7.532, 3.424, 6.49], [4.03, 6.533, 12.061], [3.947, 5.738, 8.729], [5.308, 9.598, 5.618], [4.627, 8.132, 5.266], [0.841, 7.464, 6.37], [4.285, 0.281, 5.2], [6.188, 2.161, 9.36], [10.105, 7.685, 16.505], [10.49, 10.413, 11.036], [9.07, 0.622, 11.315], [4.343, 5.45, 5.514], [10.441, 6.606, 9.064], [5.372, 6.509, 11.232], [7.912, 3.795, 10.488], [1.431, 5.721, 12.313], [2.776, 4.096, 10.709], [2.742, 6.273, 9.71], [8.029, 9.878, 11.666], [1.712, 0.873, 5.135], [1.202, 4.62, 18.942], [6.005, 2.682, 11.893], [3.736, 3.047, 21.986], [8.811, 9.35, 16.417], [2.581, 8.358, 20.333], [8.936, 8.293, 23.941], [4.599, 7.991, 16.572], [10.233, 3.042, 23.569], [2.322, 8.294, 22.468], [4.985, 3.042, 23.57], [6.456, 10.042, 22.179], [3.432, 0.487, 16.307], [10.372, 1.167, 20.18], [8.985, 6.541, 21.983], [9.126, 10.03, 19.8], [8.936, 1.295, 23.941], [10.233, 6.542, 23.569], [10.234, 10.041, 23.57], [7.57, 1.292, 22.465], [3.701, 6.72, 19.814], [6.185, 6.861, 17.205], [1.302, 1.365, 18.845], [1.596, 1.379, 16.751], [8.985, 10.041, 21.984], [3.687, 8.295, 23.944], [6.494, 0.943, 17.74], [7.819, 8.039, 20.362], [3.686, 4.799, 23.945], [2.32, 4.795, 22.469], [6.686, 6.738, 19.149], [2.051, 3.298, 18.577], [0.877, 4.792, 23.991], [3.686, 1.296, 23.943], [8.936, 4.794, 23.942], [1.208, 6.544, 22.18], [10.345, 4.571, 19.842], [8.987, 3.043, 21.982], [6.13, 8.292, 23.989], [7.812, 4.894, 20.348], [6.458, 3.042, 22.18], [9.924, 2.607, 18.062], [4.984, 10.042, 23.57], [10.073, 1.606, 16.3], [5.385, 0.752, 19.483], [6.129, 1.292, 23.992], [7.016, 2.771, 18.548], [1.207, 3.043, 22.182], [1.208, 10.044, 22.181], [7.571, 4.792, 22.465], [7.884, 1.198, 20.371], [2.32, 1.294, 22.469], [9.47, 6.503, 19.996], [5.138, 8.214, 19.556], [7.57, 8.293, 22.466], [3.976, 9.977, 19.948], [2.256, 5.291, 20.033], [10.317, 10.33, 17.98], [3.736, 10.044, 21.985], [4.984, 6.542, 23.569], [6.457, 6.542, 22.178], [3.736, 6.545, 21.985], [3.328, 7.012, 17.854], [10.165, 10.312, 15.248], [0.878, 8.293, 23.993], [9.394, 5.342, 15.436], [2.75, 1.257, 20.34], [8.708, 2.969, 19.716], [5.276, 9.93, 16.701], [8.483, 6.431, 18.345], [0.878, 1.292, 23.993], [5.197, 5.388, 19.573], [6.129, 4.791, 23.991], [7.775, 9.776, 18.221], [7.646, 8.411, 15.171], [2.666, 7.406, 13.564], [2.866, 8.973, 15.913], [1.138, 0.511, 13.414], [5.702, 0.117, 11.019], [2.768, 10.284, 18.343], [1.382, 8.418, 17.889], [0.764, 5.608, 17.669], [0.254, 2.615, 14.768], [8.053, 0.958, 16.309], [3.186, 0.899, 14.431], [6.542, 0.615, 13.946], [10.356, 8.276, 19.756], [2.963, 3.91, 15.71], [4.659, 3.012, 19.568], [10.213, 3.948, 13.122], [4.71, 1.934, 17.134], [7.166, 6.287, 15.093], [4.787, 7.058, 14.88]]}, "structure_after_r2SCAN": {"cell_angstrom": [10.5, 10.5, 29.0], "elements": "O Si O Si O O O O O O Si O Si O O O O Si O Si O O O Si O O Si O O O O Si Si Si O O Si O Si O O O O O O O Si Si Si O Si O Si Si O Si O O O O Si O Si Si O O O O O O Si O O Hf O O Hf Hf Hf Hf O Hf O O Hf O Hf Hf Hf Hf O Hf O O O Hf O O Hf Hf O O O O O O O O O O O Hf Hf O O O O O Hf O Hf Hf O Hf Hf O O O Hf O O O O O O O Hf O O O O O O O La O La O O La O O O O Rb O Rb La La O La O", "tags": "011100111010010010100100011001100000111000110001110100000111101111111011211212222112122221111221122112222122121211212221211211122221121111121211111111111111111111", "positions_angstrom": [[3.092, 1.121, 7.373], [0.285, 5.366, 16.049], [5.3, 5.918, 9.639], [6.79, 9.226, 10.871], [2.183, 6.984, 5.582], [3.866, 6.94, 7.622], [1.629, 2.139, 9.42], [0.056, 7.935, 9.937], [3.899, 1.64, 10.603], [9.058, 6.115, 8.291], [1.092, 9.151, 10.384], [5.565, 9.463, 7.215], [1.804, 0.98, 8.338], [0.407, 5.26, 9.92], [3.583, 2.873, 5.559], [0.832, 9.074, 6.22], [8.748, 1.223, 9.866], [8.568, 6.41, 6.781], [1.841, 10.011, 9.18], [7.041, 9.083, 7.776], [3.903, 4.361, 7.856], [1.524, 5.302, 15.016], [1.005, 6.893, 7.893], [4.42, 4.039, 6.342], [9.868, 6.897, 5.891], [6.228, 7.833, 11.444], [5.487, 1.527, 10.687], [9.535, 0.22, 5.212], [8.294, 2.97, 7.842], [9.352, 1.473, 12.503], [1.959, 8.773, 11.704], [8.001, 0.454, 5.745], [0.483, 0.132, 5.947], [3.167, 1.306, 5.768], [6.786, 10.088, 5.007], [8.024, 4.979, 6.158], [1.86, 5.314, 10.714], [6.44, 5.277, 11.902], [7.134, 3.811, 11.823], [7.524, 7.674, 7.022], [7.779, 2.079, 5.566], [0.487, 0.898, 7.394], [7.12, 8.943, 9.337], [8.021, 3.868, 13.157], [7.997, 10.326, 7.274], [5.934, 3.531, 6.548], [3.774, 6.914, 5.978], [7.86, 2.456, 9.318], [2.509, 2.456, 10.746], [1.73, 2.177, 12.112], [7.532, 3.424, 6.49], [4.102, 6.404, 11.997], [3.947, 5.738, 8.729], [5.308, 9.598, 5.618], [4.627, 8.132, 5.266], [0.841, 7.464, 6.37], [4.285, 0.281, 5.2], [6.292, 1.942, 9.335], [10.399, 6.954, 16.314], [10.612, 10.299, 11.037], [9.181, 0.503, 11.265], [4.343, 5.45, 5.514], [10.449, 6.552, 9.049], [5.461, 6.387, 11.207], [7.964, 3.656, 10.429], [1.402, 5.528, 12.236], [2.833, 4.012, 10.66], [2.739, 6.225, 9.708], [8.13, 9.766, 11.606], [1.712, 0.873, 5.135], [1.487, 3.799, 18.777], [6.065, 2.54, 11.86], [4.042, 2.19, 21.771], [9.135, 8.642, 16.154], [2.89, 7.519, 20.115], [9.243, 7.436, 23.726], [4.868, 7.212, 16.468], [10.539, 2.185, 23.354], [2.628, 7.437, 22.253], [5.291, 2.185, 23.355], [6.763, 9.185, 21.964], [3.729, -0.271, 16.134], [10.724, 0.258, 20.017], [9.292, 5.684, 21.768], [9.438, 9.189, 19.58], [9.242, 0.438, 23.726], [10.539, 5.684, 23.354], [10.541, 9.184, 23.355], [7.876, 0.435, 22.25], [4.011, 5.878, 19.607], [6.464, 6.078, 16.992], [1.594, 0.539, 18.658], [1.886, 0.583, 16.542], [9.291, 9.184, 21.768], [3.994, 7.438, 23.729], [6.808, 0.097, 17.599], [8.115, 7.178, 20.146], [3.993, 3.942, 23.73], [2.627, 3.938, 22.254], [7.001, 5.904, 18.91], [2.319, 2.489, 18.35], [1.184, 3.936, 23.776], [3.993, 0.438, 23.728], [9.243, 3.937, 23.726], [1.514, 5.687, 21.965], [10.652, 3.717, 19.698], [9.293, 2.186, 21.767], [6.436, 7.434, 23.774], [8.11, 4.065, 20.137], [6.765, 2.185, 21.965], [10.217, 1.787, 17.938], [5.291, 9.184, 23.355], [10.364, 0.889, 16.133], [5.696, -0.082, 19.325], [6.435, 0.435, 23.776], [7.284, 1.972, 18.368], [1.514, 2.186, 21.966], [1.514, 9.187, 21.966], [7.878, 3.935, 22.25], [8.198, 0.349, 20.127], [2.626, 0.437, 22.254], [9.776, 5.659, 19.785], [5.42, 7.388, 19.283], [7.876, 7.436, 22.251], [4.274, 9.148, 19.742], [2.57, 4.442, 19.849], [10.625, 9.525, 17.776], [4.042, 9.187, 21.77], [5.29, 5.685, 23.354], [6.763, 5.685, 21.963], [4.043, 5.688, 21.77], [3.577, 6.163, 17.659], [10.462, 9.666, 14.979], [1.185, 7.436, 23.778], [9.529, 4.61, 15.391], [3.055, 0.421, 20.137], [8.974, 2.164, 19.525], [5.56, 9.155, 16.549], [8.796, 5.585, 18.134], [1.185, 0.435, 23.778], [5.5, 4.558, 19.33], [6.435, 3.934, 23.776], [8.086, 8.934, 17.989], [7.963, 7.758, 14.917], [2.736, 6.947, 13.611], [3.128, 8.221, 15.761], [1.453, 0.144, 13.259], [5.746, -0.035, 11.07], [3.075, 9.48, 18.145], [1.668, 7.618, 17.751], [0.99, 4.862, 17.572], [0.516, 2.04, 14.714], [8.354, 0.223, 16.165], [3.564, 0.218, 14.267], [6.725, 0.391, 13.897], [10.646, 7.441, 19.57], [3.272, 3.186, 15.501], [4.94, 2.187, 19.32], [10.411, 3.61, 13.226], [5.003, 1.15, 16.99], [7.33, 5.648, 14.778], [4.948, 6.31, 14.765]]}, "run_times": ["melt and quench of 2 cells with the learned potential PET-MAD, 64 runs (162 atoms): 1,971 to 5,144 s each on 4 vCPUs (AMD EPYC, Intel Xeon).", "r²SCAN relaxation, 126 runs (162 atoms): 99 to 1,410 s each on 16 vCPUs (AMD EPYC, Intel Xeon).", "HSE06 single point, 4 runs (162 atoms): 381 to 1,614 s each on 16 vCPUs (AMD EPYC, Intel Xeon)."]}